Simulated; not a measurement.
{"formula": "PuGa4", "space_group": "Imma", "property": "optical response and colour of a metal", "method": {"name": "r²SCAN", "program": "dft", "known_error": "In our tests on 21 metals, its reflectance near 633 nm missed the measured one by 4 percentage points in the median, but by 19 to 28 in copper, TiN and AuAl₂, and in an earlier test by 38 in VN."}, "notes": ["The spectrum is that of independent particles, without local fields or spin–orbit coupling. The free electrons' damping isn't calculated, but taken as 0.1 eV. The transitions between bands are smeared by 0.1 eV, and their lifetimes, which would smooth peaks and dips, are left out.", "A reflectance is a flat surface's at normal incidence, and the colour is that of its mirror reflection in daylight. They and ε are means over polarisations. The film is free-standing and has that mean ε, and the sunlight is AM1.5G. The sphere is far smaller than the wavelength, and a value for a range is a mean over photon energy.", "The lowest plasmon is taken as the first energy at which ε₁ rises through zero with an ε₂ under 2, or under 5 if that zero is sharp. The strongest peak of energy loss can lie far higher. Over 8 eV ε₁ often grazes zero, so the plasmon can be many eV wide, and another zero could have counted. Its energy hasn't been tested against measurement.", "The remaining notes are on the crystal's structure and ground state.", "A partly filled 5f shell has several states in r²SCAN, and a calculation can end in one that is up to 0.1 eV per atom above the lowest, with another gap and another ranking of the magnetic orders. In our tests, r²SCAN's volumes for metals with moments on plutonium ran from 6% too small to 10% too large.", "The ground state's moments on plutonium are the spins alone, without the orbital moments that spin–orbit coupling brings. The real moments on plutonium, and their order, may be quite different, and in many such metals they vanish.", "DFT can miss strong correlation in the 5f bands of plutonium, so the real states at the Fermi level may be quite different.", "r²SCAN can give a metal moments that are too large, or that the real one lacks, and can choose the wrong order."], "caution": "Some of these results are doubtful; see the notes after them.", "structure": {"cell": {"a": 4.369, "b": 6.338, "c": 13.625}, "sites": [["Pu", "4e", 0, 0.25, 0.3848], ["Ga", "4a", 0, 0, 0], ["Ga", "4e", 0, 0.25, 0.6071], ["Ga", "8h", 0, 0.0382, 0.8017]], "relaxed_in": "r²SCAN", "starting_structure": "a measured one from the Crystallography Open Database"}, "values": {"unscreened_plasma_energy_of_free_electrons_eV": 2.26, "least_unscreened_plasma_energy_over_polarisations_eV": 1.83, "polarisation_of_plasmon_and_onset": "along a", "lowest_plasmon_eV": 14.12, "interband_onset_eV": null, "reflectance_percent": {"450 nm": 67, "550 nm": 67, "633 nm": 67, "650 nm": 67}, "permittivity_at_633_nm": {"ε1": -8.2, "ε2": 38}, "interband_ε2": {"0.5 eV": 105, "0.75 eV": 77, "1 eV": 63, "1.25 eV": 56, "1.5 eV": 49, "2 eV": 37, "3 eV": 18, "5 eV": 8.6}, "plasmonic_quality_−ε1/ε2_at_633_nm": 0.22, "colour_CIELAB": {"L*": 85, "a*": 1, "b*": 0, "C*": 1}, "sunlight_absorbed_by_an_opaque_piece_percent": 32, "daylight_through_a_10_nm_film_percent": 12, "width_of_hyperbolic_range_eV": 0.0, "absorption_of_a_small_sphere_in_water_um2_per_um3": {"400 to 700 nm": 9.3, "700 to 1350 nm": 2.7}, "mean_interband_ε2_from_800_to_2500_nm": 67}, "ground_state": {"method": "r²SCAN", "program": "dft", "energy_above_hull_meV_per_atom": 19, "magnetic_order": "antiferromagnetic"}, "notes_on_the_results": {"notes": ["The free electrons' plasma energy is 2.26 eV (2.6 along a, 1.9 along b and 2.2 along c). The plasmon is given for light polarised along a, where the crystal conducts best. That polarisation's ε₁ first rises through zero at 0.19 eV, but with an ε₂ of 327 that is too damped to count as a plasmon. The lowest zero that is sharp, or has little loss, is the plasmon at 14.12 eV.", "For light polarised along a, the ε₂ of the transitions between bands is already over 1 at 0.3 eV, the lowest energy that is looked at, so no onset is given. A clear window, in which it stays under 1 just above the plasmon, is looked for only where the plasmon lies under 5 eV.", "At 633 nm, depending on the polarisation, it reflects 68% along a, 64% along b and 69% along c, a contrast of 5 points.", "The absorption of a small sphere of it in water has no strong, clear peak between 0.5 and 5 eV, but rises to 59 μm² per μm³ by 5 eV. The sphere's plasmon needs ε₁ near −3.5 and a small ε₂.", "From 0.67 eV to 1.75 eV, ε₁ is negative for one polarisation and positive for another. But to count as hyperbolic it has to be larger in size than ε₂ in both, and no such range is 0.05 eV wide. Within that stretch it comes nearest at 1.26 eV, where ε is −17 + 61i along a, 11 + 48i along b and 16 + 59i along c.", "These are the figures of the magnetic order that is given, and can change much with that order. The plasma energy and colour can be far off if the moments are false. Correlation, which makes the electrons of a narrow f band heavier, is left out, so the real plasma energies are probably lower. Its magnetic order, with its orbitals, has less symmetry than the structure, and so adds to any difference between polarisations. Domains, or warmth, would average that part out. r²SCAN misplaces the f levels of Pu, so the transitions from or to them are unreliable.", "The remaining notes are on the crystal's structure and ground state.", "In its magnetic order, a distortion strains the crystal by up to 0.2%, which is averaged out in the structure that is given.", "Spin–orbit coupling takes the ground state's density of states at the Fermi level from 0.47 to 0.60 per eV per atom."]}, "run_times": {"this_property": ["r²SCAN single point with independent-particle optics (20 atoms, 288 k-points, 157 empty bands, spin-polarised): 9.2 h on 16 vCPUs (AMD EPYC)."]}}